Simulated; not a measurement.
{"formula": "CeMn(AsO4)2", "space_group": "I-4m2", "property": "lattice thermal conductivity", "of": {"temperature_K": 600}, "method": {"name": "the phonons' Boltzmann equation with three-phonon, four-phonon and isotope scattering but none by spins, and wave-like tunnelling between branches, on forces from r²SCAN+U", "program": "The DFT code, phono3py 4.13 and FourPhonon 1.3, with our own scripts for the force constants", "known_error": "In our tests near 300 K, some in PBEsol, crystals that were too anharmonic for this method or had imaginary modes came out at 0.3 to 4 times the measured value."}, "notes": ["The crystal is taken as perfectly ordered, and any mixing of its elements on one kind of site, as in a solid solution, would usually lower the conductivity, and greatly if their masses differ widely.", "An element's sites are numbered in the order in which the structure lists them.", "Wavevectors q are in the reciprocal axes of the conventional cell.", "The remaining notes are on the crystal's structure and ground state.", "In our tests on oxides of divalent Mn or Ni, the gap in r²SCAN with a U was mostly too narrow, by up to 1.8 eV.", "r²SCAN+U can choose the wrong magnetic order, or give one to a crystal that really has none."], "caution": "Some of these results are doubtful; see the notes after them.", "values": {"conductivity_W_per_m_K": null}, "structure": {"cell": {"a": 7.011, "c": 6.321}, "sites": [["Ce", "2a", 0, 0, 0], ["Mn", "2c", 0, 0.5, 0.25], ["As", "2b", 0, 0, 0.5], ["As", "2d", 0, 0.5, 0.75], ["O", "8i", 0.1842, 0, 0.6742], ["O", "8i", 0.3168, 0, 0.0781]], "relaxed_in": "r²SCAN+U (U = 1 eV on Ce and 1.7 eV on Mn)", "starting_structure": "a calculated one from the Alexandria database"}, "ground_state": {"method": "r²SCAN+U", "program": "dft", "energy_above_hull_meV_per_atom": 22, "magnetic_order": "antiferromagnetic"}, "notes_on_the_results": {"notes": ["The conductivity isn't settled, since at 600 K the calculated widths of its phonons are on average 8.4% of their frequencies, and we trust this perturbation theory only up to 8%. Without four-phonon scattering, whose calculated rates are unsure once they are so high, the mean width would be 4.9%. The fitted force constants give no imaginary phonon.", "The solution itself came to 1.55 W/(m K), as a mean over directions. That and the figures below may be far off, and count as no values. In our tests, crystals that were too anharmonic mostly came out at 0.4 to 0.9 times their measured conductivities, but CuI at 4 times. The force constants were fitted to the forces in 58 randomly displaced supercells, with Born charges found by perturbation theory with PBEsol+U, on the crystal as relaxed in that, with a U of 3.9 eV on Mn.", "By direction, the solution came to 1.50 W/(m K) in the plane of a and b, and 1.65 along c.", "The forces are those of the antiferromagnetic state that was calculated, at 0 K. Its spins then have less symmetry than the crystal, so the fit averages the force constants over their domains, and misses the harmonic forces by 0.8%. Heat that the spins carry is left out, and so is their scattering of phonons. That scattering would lower the lattice's part, above all where the spins are disordered. In our test at 300 K, MnF₂, MnO and MnTe, and NiO and Fe₂O₃ with a U, came out at 0.7 to 1.4 times their measured conductivities, but Cr₂O₃ at 3.4 times.", "The heat capacity is 2.93 MJ/(m³ K). In displacements as large as classical thermal motion's, the cubic forces are 23% of the harmonic ones. The strongest bonds set that figure, which says little of a loosely held atom. Over all the modes, most of which carry little heat, the phonons' widths are on average 8.4% of their frequencies, and would be 4.9% without four-phonon scattering. Four-phonon collisions make 25% of the scattering of those that carry the heat.", "Half of the heat is carried by phonons below 69 cm⁻¹, and nine tenths below 307, in a spectrum that reaches 917 and whose widest gap runs from 493 to 750. Half is carried by free paths of over 4.3 nm, in modes that hold 1.2% of the heat capacity. Half is carried by phonons that are faster than 2.6 km/s, and half by those that live longer than 1.3 ps. These medians follow whichever modes still carry the heat, so more scattering can raise them.", "By frequency, in steps of 50 cm⁻¹ from zero, the shares of the heat are 29, 38, 12, 4, 3, 4, 2, 2 and 2%, with 4% above 450. By branch, counted from the lowest at each wavevector, the first 6 carry 29, 20, 18, 2, 1 and 4%, and the other 30 together 26%.", "These are the 8 modes with the largest shares of the heat on this mesh of 686 wavevectors, each with its number of equivalent wavevectors, its frequency, speed and lifetime, and their joint share: branch 1 at q = (1/7, 0, 0), ×4, 13 cm⁻¹, 1.9 km/s, 49 ps, 5.3%; branch 3 at q = (1/7, 0, 1/7), ×8, 66 cm⁻¹, 6.3 km/s, 1.7 ps, 3.6%; branch 2 at q = (1/7, 0, 0), ×4, 21 cm⁻¹, 3.0 km/s, 11 ps, 3.0%; branch 3 at q = (1/7, 0, 0), ×4, 42 cm⁻¹, 5.9 km/s, 2.6 ps, 2.6%; branch 3 at q = (0, 0, 1/7), ×2, 56 cm⁻¹, 7.2 km/s, 2.9 ps, 2.5%; branch 1 at q = (1/7, 0, 1/7), ×8, 26 cm⁻¹, 2.6 km/s, 5.9 ps, 2.2%; branch 2 at q = (1/7, 0, 1/7), ×8, 37 cm⁻¹, 3.5 km/s, 3.1 ps, 2.0%; branch 3 at q = (1/7, 1/7, 1/7), ×8, 73 cm⁻¹, 5.8 km/s, 1.3 ps, 2.0%. The modes nearest Γ also stand for the longer waves that the mesh misses, so their shares, and those of the lowest frequencies, depend on the mesh. The four-phonon rates are sampled at random, so the lifetime and share of a mode that is scattered mostly that way can be far off.", "It would be 26% higher without four-phonon scattering, the same with one isotope of each element, and the same by relaxation times. Tunnelling between modes gives 40% of it, or 0.61 W/(m K), which is left out of the shares of the heat above. Our own correction for the longest sound waves, which phono3py's mesh samples poorly, gives 7% of the conductivity. In grains of 100 nm, whose walls scatter every phonon, it is 1.46 W/(m K), or 94% as much. That includes 0.62 W/(m K) of tunnelling, which was calculated again with the walls' scattering added to the modes' widths. Of the heat in those grains, tunnelling aside, half is carried below 73 cm⁻¹ and nine tenths below 339, and the lowest three branches carry 64%. With tunnelling, the conductivity within such a grain is 1.40 W/(m K) along a, 1.40 along b and 1.59 along c. Tunnelling isn't calculated again for the mean values without four-phonon scattering and with one isotope of each element, but is held at 0.61 W/(m K).", "By the fitted force constants, the lowest optical mode at Γ is 76 cm⁻¹, moving the atoms mostly perpendicular to c, with 100% of its kinetic energy on O (61% on O2 and 39% on O1); and the lowest mode of the waves that double the cell, at the zone-boundary point q = (0, 0, 1), is 60 cm⁻¹, moving the atoms mostly perpendicular to c, with 39% of its kinetic energy on Ce, 27% on As (18% on As2), 18% on O (11% on O2) and 16% on Mn. A mode can be low because its atoms are heavy, so these shares needn't show which atom is held most loosely.", "At 600 K its phonons are strongly damped. Heat then also shifts their frequencies, which is left out, and can change the value by a third or more.", "A separate calculation of its harmonic spectrum, by frozen waves, found no imaginary mode at its own wavevectors."]}, "run_times": {"this_property": ["Drawing of randomly displaced supercells: 3 s on 4 vCPUs (AMD EPYC).", "r²SCAN+U single point, 62 runs (spin-polarised): from 2.0 min (72 atoms, 2×2×2 k-mesh) to 25 min (120 atoms, 2×2×2 k-mesh) on 16 vCPUs (Intel Xeon), summing to 7.1 h.", "PBEsol+U single point (24 atoms, 32 k-points, spin-polarised): 1.7 min on 4 vCPUs (Intel Xeon).", "PBEsol+U single point (24 atoms, 144 k-points, spin-polarised): 69 s on 16 vCPUs (Intel Xeon).", "PBEsol+U relaxation (24 atoms, 32 k-points, spin-polarised, 6 steps): 96 s on 16 vCPUs (Intel Xeon).", "PBEsol+U single point with band energies, 3 runs (24 atoms, 144 k-points, spin-polarised): from 62 s (bands at 10 k-points) to 1.8 min (bands at 28 k-points) on 16 vCPUs (Intel Xeon), summing to 4.5 min.", "PBEsol+U DFPT permittivity and Born charges with their ground state (24 atoms, 48 k-points, 192-point k-mesh for the field's response in a reduced basis, spin-polarised): 4.8 min on 16 vCPUs (Intel Xeon).", "phono3py and FourPhonon, phonon Boltzmann transport with three-phonon scattering and randomly sampled four-phonon processes, after a fit of force constants to given forces (12 atoms, 686 three-phonon q-points): 2.9 min on 16 vCPUs (AMD EPYC).", "Together these used 117 vCPU-hours."]}}